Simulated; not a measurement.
{"formula": "CaC2", "space_group": "I4/mmm", "property": "Seebeck coefficient against doping and temperature", "of": {"carriers": "holes"}, "method": {"name": "Boltzmann equation at a constant relaxation time, on r²SCAN's bands with spin–orbit coupling", "program": "The DFT code and BoltzTraP2 26.3.1", "known_error": "In our only tests with gaps over 1 eV in r²SCAN, on three oxides and TiCoSb, whose gaps reach 2.2 eV, it fell short of all 14 measured coefficients, typically by a third."}, "notes": ["BoltzTraP2 interpolated the bands from 203 k-points that symmetry leaves distinct, and misses further points near the edges by about 1 meV.", "Each mass is that of one parabolic band with as many holes and the same conductivity or Seebeck coefficient.", "The values without an axis are for grains of all orientations side by side.", "While one sign of carrier conducts, the coefficient depends on how the relaxation time changes with energy, and not on its length. The second set of values has scattering in proportion to the density of states, which in doped crystals missed measurements by more, nearly always falling short, and sometimes had the wrong sign.", "Doping only moves the Fermi level in the static crystal's bands, which is crude at 10²¹ per cm³. Phonon drag and polarons are left out, and whether the crystal can be so doped or so heated isn't calculated.", "The remaining notes are on the crystal's structure and ground state.", "The gap in r²SCAN is typically 20 to 30% too narrow, by our tests."], "caution": "Some of these results are doubtful; see the notes after them.", "structure": {"cell": {"a": 3.866, "c": 6.393}, "sites": [["Ca", "2a", 0, 0, 0], ["C", "4e", 0, 0, 0.4021]], "relaxed_in": "r²SCAN", "starting_structure": "a calculated one from the Materials Project"}, "values": {"net_doping_per_cm3": [1e+18, 1e+19, 1e+20, 1e+21], "seebeck_coefficient_microvolt_per_K": {"300 K": [652, 454, 258, 85], "600 K": [729, 530, 333, 145], "900 K": [776, 579, 381, 190]}, "seebeck_coefficient_with_scattering_by_density_of_states_microvolt_per_K": {"300 K": [627, 429, 235, 68], "600 K": [700, 501, 304, 117], "900 K": [736, 540, 342, 149]}, "seebeck_coefficient_by_axis_microvolt_per_K": {"a": {"300 K": [644, 446, 249, 78], "600 K": [717, 519, 321, 134], "900 K": [761, 563, 365, 173]}, "c": {"300 K": [681, 483, 285, 102], "600 K": [758, 559, 361, 168], "900 K": [808, 611, 412, 219]}}, "conductivity_over_relaxation_time_1e18_per_ohm_m_s": {"300 K": [0.01, 0.1, 1.0, 11], "600 K": [0.011, 0.11, 1.1, 11], "900 K": [0.011, 0.11, 1.1, 11]}, "conductivity_over_relaxation_time_by_axis_1e18_per_ohm_m_s": {"a": {"300 K": [0.012, 0.12, 1.2, 11], "600 K": [0.011, 0.11, 1.1, 11], "900 K": [0.011, 0.11, 1.1, 10]}, "c": {"300 K": [0.007, 0.07, 0.73, 9.9], "600 K": [0.0091, 0.091, 0.93, 11], "900 K": [0.011, 0.11, 1.1, 12]}}, "undoped_seebeck_coefficient_microvolt_per_K": {"900 K": -708}, "undoped_seebeck_coefficient_with_scattering_by_density_of_states_microvolt_per_K": {"900 K": -941}, "undoped_seebeck_coefficient_by_axis_microvolt_per_K": {"a": {"900 K": -643}, "c": {"900 K": -791}}, "undoped_conductivity_over_relaxation_time_1e18_per_ohm_m_s": {"900 K": 0.00047}, "undoped_conductivity_over_relaxation_time_by_axis_1e18_per_ohm_m_s": {"a": {"900 K": 0.00039}, "c": {"900 K": 0.00062}}, "undoped_carriers_of_each_sign_per_cm3": {"900 K": 6600000000000000.0}, "fermi_level_below_the_valence_band_top_eV": {"300 K": [-0.14, -0.08, -0.01, 0.1], "600 K": [-0.32, -0.2, -0.07, 0.09], "900 K": [-0.52, -0.34, -0.16, 0.06]}, "conductivity_mass_in_electron_masses": {"300 K": [2.8, 2.8, 2.7, 2.6], "600 K": [2.7, 2.7, 2.7, 2.6], "900 K": [2.6, 2.6, 2.6, 2.6]}, "seebeck_mass_in_electron_masses": {"300 K": [3.4, 3.4, 3.4, 3.0], "600 K": [3.1, 3.1, 3.1, 2.9], "900 K": [3.0, 3.0, 3.0, 2.9]}, "highest_power_factor_over_relaxation_time_1e10_W_per_m_K2_s": {"300 K": 9.0, "600 K": 23, "900 K": 39}, "doping_at_that_power_factor_per_cm3": {"300 K": 4e+20, "600 K": 1e+21, "900 K": 1e+21}, "seebeck_coefficient_at_that_power_factor_microvolt_per_K": {"300 K": 144, "600 K": 145, "900 K": 190}, "gap_of_these_bands_eV": 1.66}, "ground_state": {"method": "r²SCAN", "program": "dft", "energy_above_hull_meV_per_atom": 94, "magnetic_order": "none"}, "notes_on_the_results": {"notes": ["The bands have a gap of 1.66 eV, against a gap of 1.66 eV without spin–orbit coupling.", "Within 0.3 eV of their top, the valence bands have maxima at the zone-boundary point k = (0, 0, 1) (one valley). Here k is in the reciprocal axes of the conventional cell. Valleys with a barrier of under 15 meV between them count as one.", "The undoped values hang on the gap, and the coefficient above all on the assumption that electrons and holes have the same relaxation time. At 900 K they hold only for a perfect crystal, since a real one's defects can outnumber so few carriers. At 900 K the coefficient can be tens of μV/K off, since the sums count no state over 18 kT from the Fermi level. At 300 and 600 K the gap is too wide for the sums to give them.", "The highest power factor is sought among the dopings of 10¹⁷ to 10²¹ per cm³ that give the coefficient the carriers' own sign, and leave the Fermi level within 0.5 eV of the gap. At 600 and 900 K it is still rising at one of those limits."]}, "run_times": {"this_property": ["r²SCAN+SOC single point with band energies, 2 runs (3 atoms, 200 k-points): 8 s (bands at 84 k-points) and 8 s (bands at 109 k-points) on 4 vCPUs (AMD EPYC).", "r²SCAN+SOC single point with band energies (3 atoms, 200 k-points, bands at 50 k-points): 7 s on 4 vCPUs (AMD EPYC).", "BoltzTraP2, band interpolation and Boltzmann transport (3 atoms, 3 bands, 203 irreducible k-points): 7 s on 4 vCPUs (Intel Xeon).", "BoltzTraP2, band interpolation and search for valleys (3 atoms, 3 bands, 203 irreducible k-points): 4 s on 4 vCPUs (Intel Xeon).", "Together these used 2.3 vCPU-minutes."]}}